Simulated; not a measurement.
{"fragment": "Al(CH3)", "formula": "AlCH3", "face": "Mo(321)", "about": "Part of a network of reactions for the thermal atomic layer deposition of Mo on itself. The slab was cut from the crystal at rev-vdW-DF2's lattice (a = 3.149 Å), and is 8.2 Å thick, with its lowest 45% of atoms held. It has narrow (110) terraces, between close-packed steps. In rev-vdW-DF2's tests of this slab with Cl, CO and an adatom, a finer k-mesh than the energies' moved an energy of adsorption by up to 0.02 eV (0.9%), a wider cell (where the site was the same) by 0.010 eV (0.5%), and more held layers by 0.007 eV (0.4%), where the percentages are of those energies' mean size.", "method": "Plane-wave PAW DFT. rev-vdW-DF2 made the structures and vibrations, from starts that learned potentials proposed, and r²SCAN+rVV10, optB88-vdW and RPBE are single points on those structures. optB88-vdW is close kin to rev-vdW-DF2, so their agreement shows little, and RPBE has no dispersion, so it binds large fragments too weakly. A star marks what is adsorbed. Each fragment is alone in its cell on a clean face, where a film that grows is crowded and rough. Energies are electronic, with no zero-point energy unless they say so. The slab is Mo66, with its lowest 30 atoms held, in a cell of 1.11 nm² by 25 Å, with a dipole correction. Its k-mesh is 2×2 shifted for structures and 3×3 for energies, which are extrapolated from a Gaussian smearing of 0.2 eV. Each energy had a search for lower electronic states. rev-vdW-DF2's also tested for a magnet, and the other methods have spin only where it found one. Free molecules and solids were relaxed in rev-vdW-DF2 too, in cells and meshes of their own, and each method has one cutoff for them and the slab. Atoms count as bonded within 1.22 times the sum of their covalent radii plus 0.1 Å, and hollows of different stacking aren't told apart. Wavenumbers are with the slab held still, so by the reduced mass the stretch of a bond to one of its atoms is too low, by up to about half where that atom is much the lighter.", "search": "The learned potential PET-MAD relaxed 40 starts, which were made by docking it at random sites. It then tried 16 changes to the lowest. Another learned potential relaxed 96 more starts. DFT relaxed 5 of the proposed structures.", "known_errors": ["Against 9 binding energies of H, O and small molecules on Ru, Rh and Ir, derived from measurements, the mean absolute error was 0.33 eV (29% of the mean size) in rev-vdW-DF2, 0.49 (43%) in r²SCAN+rVV10, 0.33 (29%) in optB88-vdW and 0.29 (25%) in RPBE. In rev-vdW-DF2, all of them were too strong. RPBE's error is mostly that of NH₃ and two alkanes, which it binds too weakly or not at all. In rev-vdW-DF2, 7 differences between them of over 0.2 eV (0.61 on average) were 25% off, and 100% had the right sign. So rev-vdW-DF2 missed our pass mark (0.2 eV and 25%, with differences under 50% off and 85% right in sign). Trends between faces are barely tested. No measured case had a halogen, a precursor or a large ligand, or was on Mo or a compound.", "In all 26 whole reactions that were checked against tabulated enthalpies (of metal halides, carbonyls and RuO₄), all four methods put the way from the gaseous precursor to the film too far uphill, by a mean 1.6 to 1.9 eV a molecule (47% to 57% of the mean size). Their spread doesn't show this error, and how it's shared among the steps is unknown.", "A random 75 early fragments were searched again, about three times as hard and from another seed. In rev-vdW-DF2 that found a state over 0.1 eV lower (3% of a mean formation energy) in 6 of them, by at most 0.8 eV. The larger ones among them had had about 50 to 65 starts on PET-MAD, where later ones have 112."], "first_starts_that_became_something_else_on_PET-MAD": {"Al* + CH3*": 3}, "formation_energy_eV": {"reaction": "Al(solid) + CH4(g) → Al(CH3)* + 0.5 H2(g)", "rev-vdW-DF2": -1.16, "r²SCAN+rVV10": -1.28, "optB88-vdW": -1.18, "RPBE": -0.65, "range": "0.63 eV, 59% of their mean size (0.12 eV without RPBE)", "signs": "agree"}, "in_rev-vdW-DF2": {"bonded": "Al to 6 Mo; C to 1 Mo", "bonds_to_the_slab_Å": {"Al1–Mo(s)": [2.62, 2.63, 2.7, 2.88, 3.11, 3.27], "C2–Mo(s)": [2.59]}, "own_bonds_Å": {"Al1–C2": 2.05, "C2–H3": 1.1, "C2–H4": 1.12, "C2–H5": 1.1}, "bader_charge_e": 0.37, "bader_charges_e": {"Al1": 1.08, "C2": -0.73, "H3": 0.02, "H4": -0.04, "H5": 0.03}, "work_function_eV": {"clean": 4.45, "with_it": 4.2}, "d_band_centre_of_the_bonded_atoms_when_clean_eV": -0.2, "largest_move_of_a_slab_atom_Å": 0.13, "wavenumbers_cm-1": "101 122 157 203 246 251 529 586 609 1218 1310 1404 2706 2935 2999", "poses_and_their_eV_above_it_on_the_structures_mesh": [["Al to 6 Mo; C to 1 Mo", 0.0], ["Al to 6 Mo", 0.02], ["Al to 6 Mo; C to 2 Mo", 0.09]], "structure_Å": "Al1 0.00 0.00 0.84; C2 -0.63 -1.21 2.37; H3 -1.27 -0.55 2.99; H4 -1.25 -2.14 2.28; H5 0.25 -1.50 2.96; Mo(s) -1.12 0.32 -1.52; Mo(s) 0.92 -1.56 -1.40; Mo(s) -0.13 2.71 -0.68; Mo(s) 1.91 0.88 -0.73; Mo(s) -3.12 -0.45 -0.03; Mo(s) -1.04 -2.38 0.10"}, "run_times": ["a search for a fragment's poses with the learned potential PET-MAD (71 atoms): 124 s on 16 vCPUs (AMD EPYC).", "relaxations with a learned potential, and not DFT (71 atoms): 14 s on one shared H100.", "rev-vdW-DF2 relaxation of a slab, 6 runs (66 to 71 atoms): 29 to 772 s each on 16 vCPUs (AMD EPYC, Intel Xeon).", "rev-vdW-DF2 single point on a slab, with a search for lower electronic states, 4 runs (66 to 71 atoms): 16 to 744 s each on 16 vCPUs (AMD EPYC, Intel Xeon).", "r²SCAN+rVV10 single point on a slab, with a search for lower electronic states, 2 runs (66 to 71 atoms): 117 to 228 s each on 16 vCPUs (AMD EPYC).", "optB88-vdW single point on a slab, with a search for lower electronic states, 2 runs (66 to 71 atoms): 36 to 108 s each on 16 vCPUs (AMD EPYC).", "RPBE single point on a slab, with a search for lower electronic states, 2 runs (66 to 71 atoms): 34 to 52 s each on 16 vCPUs (AMD EPYC).", "rev-vdW-DF2 force constants of an adsorbate by finite differences in the DFT code (71 atoms): 666 s on 16 vCPUs (AMD EPYC)."]}